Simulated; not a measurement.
{"material": "amorphous SiO₂/largely crystalline HfO₂ with an oxide layer of 50% Mg and 50% Nb", "family": "dipole layers between amorphous silica and largely crystalline hafnia", "design": {"dopant": "Nb", "codopant": "Mg", "share": 50}, "added_cations_1e14_per_cm2": {"Mg": 3.63, "Nb": 3.63}, "method": "Learned potentials made this structure. NEP89 quenched the two films, and PET-MAD relaxed them, and then, with every mass set to 25 u, melted the middle of the stack at 5000 K, held it at 3200 K for 4.5 ps, cooled it to 1400 K in 9 ps and then to 100 K, and relaxed it. r²SCAN at 500 eV (PAW, Γ point, dipole correction) then relaxed it for up to 12 steps, towards 0.12 eV/Å. Atoms tagged 0 stayed where the potentials put them, and those tagged 2 moved as one body. The undoped stacks' and crystalline oxides' values were calculated beforehand in the DFT code, with the same PAW files. A threshold shift is the vacuum step of a blank, which is the same stack with a layer of HfO₂, less this stack's.", "check_against_measurements": "This method missed its check: for six elements, differences between mean shifts were 0.32 V off, where 0.25 was allowed and predicting no change gives 0.44. That supports a large change's direction, and not its size. The other quantities are unchecked. No measured shift was compared for Nb.", "limits": "There is no silicon channel, gate metal or fixed charge, and the layer was put at the interface by hand. The potentials have no explicit long-range electrostatics. PET-MAD's energies favour large dipoles more than r²SCAN's do, so it probably exaggerates differences between layers. The slab's free faces can set its gap. The melt's height is fixed by an assumed volume for each oxide, which the added thickness mostly repeats.", "note": "This is one small glass. Its step scatters from glass to glass by 0.6 to 1.2 V, depending on the layer, so only the mean of many is a prediction. A state's shares are as the DFT code divides it among the atoms, and another division would give other shares.", "zero_of_the_shifts": "The blank only adds HfO₂ to HfO₂, which should shift nothing, yet its vacuum step lies 0.26 ± 0.05 V from that of the stack with no layer, for an unknown cause. So the zero of these shifts is unsure by about that much, and those from the blank were mostly more negative than the measured ones. This layer's mean shift is negative from the blank and positive from the stack with no layer, so the calculation doesn't show which way it moves a threshold.", "threshold_shift_of_all_cells_V": {"mean": -0.062, "standard_error": 0.082, "cells": 128, "mean_from_the_stack_with_no_layer": 0.203}, "r2SCAN": {"vacuum_step_hafnia_less_silica_eV": -2.277, "slab_gap_eV": 3.147, "highest_filled_state_shares": {"Si": 0.04, "O": 0.94, "Hf": 0.0, "Mg": 0.02, "Nb": 0.0}, "lowest_empty_state_shares": {"Si": 0.01, "O": 0.3, "Hf": 0.03, "Mg": 0.0, "Nb": 0.65}, "threshold_shift_V": 0.676, "largest_force_left_eV_per_angstrom": 0.098, "dopants": {"Mg": {"effective_coordination_number": 4.23, "oxygen_bond_angstrom": 2.019, "share_of_its_oxygens_on_Si": 0.44, "share_of_its_oxygens_on_Hf": 0.38}, "Nb": {"effective_coordination_number": 4.19, "oxygen_bond_angstrom": 1.914, "share_of_its_oxygens_on_Si": 0.28, "share_of_its_oxygens_on_Hf": 0.56}}, "Si_O_Si_bridges": 42, "oxygens_on_one_Si": 12, "O_O_bonds": 0}, "structure_from_the_learned_potentials": {"cell_angstrom": [10.5, 10.5, 29.0], "elements": "Si Si Si Si O Si O O O O O O O O Si O Si O O O O Si Si O Si O Si Si O Si O Si O O Si O O Si Si O Si O O O Si O Si O O O O O O O O Si O O O Si O O O O O O Si O O O Si O O O O Hf Hf Hf O O Hf O Hf O Hf O O Hf O O Hf Hf O O Hf Hf O O Hf Hf O O O O Hf O O Hf O Hf O O Hf O O O O O O O Hf O O O O Hf Hf O O O O O Hf Hf O O O O O O O O Hf Hf O O O O O O Mg Nb Mg O O Nb O Mg O O Mg Nb O Nb O O", "tags": "1011010101001010100110011001000000101001000111001101111100101101010111101222222221111221111221211111112211122121212122121112112122111222121222221111111111111111111111", "positions_angstrom": [[3.79, 1.668, 11.644], [0.029, 0.477, 6.369], [8.109, 2.178, 12.842], [1.38, 0.921, 9.969], [0.359, 4.674, 5.73], [9.912, 3.245, 10.786], [9.82, 3.483, 7.752], [8.521, 9.998, 9.941], [0.684, 6.24, 7.939], [7.636, 1.235, 11.617], [0.181, 1.954, 5.717], [3.672, 9.9, 8.021], [0.081, 7.041, 10.517], [10.15, 7.222, 5.741], [4.429, 3.929, 9.714], [7.643, 7.976, 5.818], [10.378, 5.959, 9.384], [6.54, 6.491, 7.617], [8.519, 3.264, 5.449], [5.988, 0.066, 9.494], [4.582, 8.532, 13.287], [5.299, 6.483, 8.628], [2.772, 0.63, 7.42], [0.249, 6.978, 15.961], [7.168, 10.465, 10.676], [7.267, 3.893, 7.671], [9.726, 9.904, 8.89], [9.251, 6.633, 15.291], [4.418, 3.445, 8.12], [9.18, 8.419, 6.245], [9.658, 9.838, 5.569], [4.358, 3.107, 6.55], [4.987, 6.878, 5.538], [2.139, 1.494, 8.648], [2.813, 4.324, 12.306], [1.559, 10.446, 6.577], [8.758, 1.432, 14.135], [0.732, 6.16, 6.309], [6.57, 6.749, 6.028], [5.301, 8.013, 9.097], [3.713, 6.039, 6.201], [9.44, 8.628, 7.864], [3.912, 6.239, 7.805], [6.804, 3.116, 13.227], [4.718, 9.502, 9.282], [8.386, 8.047, 15.415], [8.556, 4.02, 8.626], [9.779, 0.637, 7.813], [1.637, 4.519, 15.474], [3.747, 4.856, 13.637], [2.232, 6.563, 5.808], [0.262, 1.909, 10.57], [5.428, 5.243, 9.69], [3.177, 6.81, 15.331], [8.489, 3.167, 9.983], [3.077, 5.19, 15.175], [7.074, 5.351, 5.378], [8.817, 5.601, 8.949], [3.049, 2.744, 12.611], [9.993, 3.36, 6.14], [0.24, 4.494, 10.192], [2.547, 0.836, 11.051], [3.708, 4.437, 5.853], [0.654, 9.995, 9.67], [3.584, 1.677, 6.461], [3.257, 4.58, 10.747], [7.146, 3.866, 6.046], [4.293, 4.486, 16.032], [4.054, 9.336, 10.753], [6.534, 9.406, 11.727], [4.932, 9.518, 12.135], [5.812, 2.971, 5.816], [8.426, 3.072, 18.857], [0.714, 6.684, 23.569], [7.718, 6.684, 23.562], [4.217, 0.065, 22.092], [5.967, 2.73, 23.192], [7.717, 0.067, 22.093], [5.967, 4.2, 21.799], [9.469, 6.729, 21.606], [9.466, 2.73, 23.199], [7.775, 0.126, 16.453], [4.146, 9.207, 17.651], [5.977, 2.862, 18.06], [0.609, 9.452, 18.234], [5.968, 6.728, 21.606], [9.468, 4.201, 21.808], [4.291, 4.158, 18.233], [8.337, 5.632, 16.138], [4.218, 5.496, 19.922], [9.92, 1.061, 15.765], [7.718, 5.315, 22.089], [7.713, 3.878, 23.619], [0.792, 5.565, 20.036], [0.717, 5.317, 22.095], [7.71, 4.426, 17.604], [5.96, 5.467, 17.984], [7.781, 5.836, 19.855], [0.832, 4.04, 17.523], [2.456, 1.576, 19.454], [4.096, 2.776, 19.72], [5.26, 0.376, 17.699], [2.464, 1.481, 21.609], [2.466, 9.453, 21.808], [9.453, 1.599, 19.503], [0.739, 0.253, 19.949], [0.769, 2.772, 19.131], [0.715, 0.068, 22.095], [5.969, 1.478, 21.609], [5.929, 6.802, 19.511], [2.463, 6.732, 21.611], [9.399, 3.207, 12.385], [4.217, 5.316, 22.09], [9.78, 5.194, 18.068], [4.219, 6.682, 23.565], [6.795, 8.381, 18.681], [9.466, 9.452, 21.803], [4.218, 3.875, 23.617], [4.147, 0.224, 19.994], [5.968, 9.45, 21.802], [5.759, 1.382, 19.473], [7.654, 0.584, 19.906], [4.557, 1.869, 15.325], [0.716, 1.435, 23.57], [10.09, 3.001, 16.227], [9.665, 6.67, 19.459], [2.467, 2.729, 23.195], [5.7, 8.429, 16.401], [7.715, 9.126, 23.62], [0.714, 9.127, 23.62], [4.191, 7.923, 19.215], [2.476, 5.253, 18.012], [2.41, 6.784, 19.396], [2.466, 7.98, 23.196], [4.218, 9.124, 23.619], [0.717, 3.878, 23.622], [9.272, 8.314, 18.062], [7.717, 1.435, 23.568], [0.743, 8.022, 19.677], [4.216, 1.433, 23.564], [2.467, 4.202, 21.806], [9.466, 1.481, 21.612], [5.967, 7.978, 23.192], [9.466, 7.979, 23.192], [2.798, 2.632, 17.469], [2.2, 8.131, 17.639], [1.211, 8.106, 13.671], [9.65, 6.012, 13.855], [2.454, 0.184, 17.922], [3.24, 9.715, 15.761], [0.407, 6.728, 12.376], [1.602, 8.208, 15.395], [6.245, 1.542, 16.428], [1.439, 1.433, 15.159], [4.682, 2.53, 10.545], [7.581, 8.846, 16.957], [1.377, 4.931, 12.661], [5.079, 7.49, 14.735], [0.457, 9.655, 16.055], [9.923, 0.654, 17.788], [0.127, 4.255, 14.078], [5.783, 4.05, 14.566], [4.709, 0.64, 12.47], [3.005, 1.169, 16.062], [6.945, 3.415, 15.879], [6.142, 5.762, 14.41]]}, "structure_after_r2SCAN": {"cell_angstrom": [10.5, 10.5, 29.0], "elements": "Si Si Si Si O Si O O O O O O O O Si O Si O O O O Si Si O Si O Si Si O Si O Si O O Si O O Si Si O Si O O O Si O Si O O O O O O O O Si O O O Si O O O O O O Si O O O Si O O O O Hf Hf Hf O O Hf O Hf O Hf O O Hf O O Hf Hf O O Hf Hf O O Hf Hf O O O O Hf O O Hf O Hf O O Hf O O O O O O O Hf O O O O Hf Hf O O O O O Hf Hf O O O O O O O O Hf Hf O O O O O O Mg Nb Mg O O Nb O Mg O O Mg Nb O Nb O O", "tags": "1011010101001010100110011001000000101001000111001101111100101101010111101222222221111221111221211111112211122121212122121112112122111222121222221111111111111111111111", "positions_angstrom": [[3.736, 1.787, 11.628], [0.029, 0.477, 6.369], [8.11, 2.297, 12.679], [1.37, 0.942, 9.967], [0.359, 4.674, 5.73], [9.951, 3.303, 10.734], [9.82, 3.483, 7.752], [8.527, 9.972, 9.948], [0.684, 6.24, 7.939], [7.644, 1.29, 11.515], [0.181, 1.954, 5.717], [3.672, 9.9, 8.021], [0.022, 7.146, 10.41], [10.15, 7.222, 5.741], [4.424, 3.966, 9.668], [7.643, 7.976, 5.818], [10.364, 5.997, 9.348], [6.54, 6.491, 7.617], [8.519, 3.264, 5.449], [6.022, 0.072, 9.412], [4.457, 8.678, 13.201], [5.299, 6.483, 8.628], [2.772, 0.63, 7.42], [0.385, 7.374, 15.652], [7.168, 10.498, 10.622], [7.267, 3.893, 7.671], [9.726, 9.904, 8.89], [9.34, 7.088, 15.056], [4.418, 3.445, 8.12], [9.18, 8.419, 6.245], [9.658, 9.838, 5.569], [4.358, 3.107, 6.55], [4.987, 6.878, 5.538], [2.139, 1.494, 8.648], [2.775, 4.486, 12.134], [1.559, 10.446, 6.577], [8.67, 1.558, 14.013], [0.732, 6.16, 6.309], [6.57, 6.749, 6.028], [5.282, 8.004, 9.137], [3.713, 6.039, 6.201], [9.44, 8.628, 7.864], [3.912, 6.239, 7.805], [6.844, 3.301, 12.955], [4.737, 9.519, 9.24], [8.602, 8.571, 14.955], [8.556, 4.02, 8.626], [9.779, 0.637, 7.813], [1.749, 4.835, 15.195], [3.786, 5.122, 13.335], [2.232, 6.563, 5.808], [0.247, 1.943, 10.524], [5.461, 5.244, 9.684], [3.282, 7.084, 15.071], [8.502, 3.194, 9.987], [3.178, 5.48, 14.872], [7.074, 5.351, 5.378], [8.817, 5.601, 8.949], [2.993, 2.921, 12.525], [9.993, 3.36, 6.14], [0.27, 4.547, 10.143], [2.493, 0.913, 11.095], [3.708, 4.437, 5.853], [0.65, 10.014, 9.679], [3.584, 1.677, 6.461], [3.194, 4.646, 10.568], [7.146, 3.866, 6.046], [4.411, 4.798, 15.708], [4.031, 9.478, 10.689], [6.481, 9.511, 11.711], [4.877, 9.666, 12.077], [5.812, 2.971, 5.816], [8.644, 3.371, 18.325], [0.809, 6.958, 23.117], [7.813, 6.958, 23.11], [4.312, 0.339, 21.64], [6.061, 3.004, 22.74], [7.812, 0.341, 21.641], [6.062, 4.474, 21.347], [9.564, 7.003, 21.154], [9.561, 3.003, 22.747], [7.751, 0.386, 16.312], [4.215, 9.601, 17.382], [6.148, 3.248, 17.737], [0.72, 9.74, 17.801], [6.063, 7.002, 21.154], [9.562, 4.474, 21.356], [4.398, 4.461, 17.865], [8.244, 6.409, 16.06], [4.297, 5.776, 19.524], [10.165, 1.355, 15.365], [7.812, 5.589, 21.637], [7.808, 4.151, 23.167], [0.875, 5.849, 19.589], [0.812, 5.591, 21.643], [7.794, 4.855, 17.307], [5.975, 5.825, 17.569], [7.885, 6.043, 19.353], [0.957, 4.34, 17.147], [2.544, 1.878, 19.021], [4.21, 3.032, 19.337], [5.201, 0.87, 17.195], [2.558, 1.754, 21.158], [2.561, 9.727, 21.356], [9.551, 1.884, 19.05], [0.828, 0.531, 19.51], [0.888, 3.053, 18.742], [0.81, 0.341, 21.643], [6.064, 1.751, 21.157], [6.02, 7.127, 19.08], [2.558, 7.005, 21.159], [9.452, 3.292, 12.324], [4.312, 5.59, 21.638], [9.917, 5.519, 17.593], [4.313, 6.956, 23.113], [6.984, 8.677, 18.395], [9.561, 9.726, 21.351], [4.312, 4.149, 23.166], [4.269, 0.434, 19.498], [6.062, 9.723, 21.35], [5.852, 1.696, 19.021], [7.747, 0.913, 19.461], [4.764, 2.315, 14.926], [0.811, 1.709, 23.118], [10.261, 3.334, 15.725], [9.77, 6.98, 19.004], [2.562, 3.003, 22.743], [5.771, 8.736, 16.163], [7.81, 9.4, 23.168], [0.808, 9.401, 23.168], [4.299, 8.219, 18.866], [2.583, 5.555, 17.628], [2.52, 7.084, 18.978], [2.56, 8.254, 22.744], [4.312, 9.398, 23.167], [0.812, 4.151, 23.17], [9.408, 8.653, 17.672], [7.812, 1.708, 23.117], [0.851, 8.304, 19.256], [4.311, 1.707, 23.112], [2.562, 4.476, 21.354], [9.561, 1.754, 21.16], [6.062, 8.252, 22.74], [9.561, 8.252, 22.74], [2.931, 2.952, 17.096], [2.361, 8.475, 17.276], [1.326, 8.337, 13.306], [9.654, 6.226, 13.732], [2.518, 0.52, 17.504], [3.397, 10.066, 15.409], [0.401, 6.888, 12.234], [1.798, 8.52, 14.992], [6.45, 1.918, 16.028], [1.659, 1.751, 14.806], [4.667, 2.594, 10.536], [7.684, 9.102, 16.586], [1.358, 5.109, 12.507], [5.224, 7.695, 14.558], [0.644, 9.982, 15.629], [10.066, 0.978, 17.331], [0.13, 4.47, 13.949], [5.882, 4.329, 14.248], [4.658, 0.769, 12.464], [3.245, 1.505, 15.681], [7.134, 3.844, 15.549], [6.224, 6.043, 14.041]]}, "run_times": ["melt and quench of 2 cells with the learned potential PET-MAD, 64 runs (166 atoms): 3,460 to 5,289 s each on 4 vCPUs (AMD EPYC).", "r²SCAN relaxation, 128 runs (166 atoms): 103 to 1,461 s each on 16 vCPUs (AMD EPYC, Intel Xeon).", "HSE06 single point, 4 runs (166 atoms): 423 to 511 s each on 16 vCPUs (AMD EPYC)."]}